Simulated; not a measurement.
{"step": "CH3C(CH3)NH* → CH3C(CH3)N* + H*", "face": "ε-TaN(10-11)", "about": "Part of a network of reactions for the thermal atomic layer deposition of TaN on itself. The slab was cut from the crystal at rev-vdW-DF2's lattice (a = 5.210, c = 2.913 Å), and is 9.2 Å thick, with its lowest 58% of atoms held and N outermost. In rev-vdW-DF2 it had the lowest surface energy of 12 endings with the film's own formula, of 4 low-index faces that aren't polar, each in its smallest cell. In rev-vdW-DF2's tests of this slab with Cl, CO and an adatom, a finer k-mesh than the energies' moved an energy of adsorption by up to 0.02 eV (0.7%), a wider cell (where the site was the same) by 0.006 eV (0.3%), and more held layers by 0.03 eV (1.1%), where the percentages are of those energies' mean size. Vibrations are taken on a rigid slab, so by the reduced mass the stretch of a bond to one of its N, other than H's, can be a quarter or more too low. The film is taken to be this form of the crystal, though it may grow in another, or be amorphous.", "method": "Plane-wave PAW DFT in our DFT code. rev-vdW-DF2 made the structures and vibrations, from starts that learned potentials proposed, and r²SCAN+rVV10, optB88-vdW and RPBE are single points on those structures. optB88-vdW is close kin to rev-vdW-DF2, so their agreement shows little, and RPBE has no dispersion, so it binds large fragments too weakly. A star marks what is adsorbed. Each fragment is alone in its cell on a clean face, where a film that grows is crowded and rough. Energies are electronic, with no zero-point energy unless they say so. The slab is Ta48N48, with its lowest 56 atoms held, in a cell of 1.12 nm² by 27.5 Å, with a dipole correction. Its k-mesh is 2×2 shifted for structures and 3×3 shifted for energies, which are extrapolated from a Gaussian smearing of 0.2 eV. Each energy had a search for lower electronic states. rev-vdW-DF2's also tested for a magnet, and the other methods have spin only where it found one. Wavenumbers are with the slab held still, so by the reduced mass the stretch of a bond to one of its atoms is too low, by up to about half where that atom is much the lighter. Reactants and products are each at their lowest found, and apart, from runs that aren't among those timed here. Free molecules and solids were relaxed in rev-vdW-DF2 too, in cells and meshes of their own, and each method has one cutoff for them and the slab. Atoms count as bonded within 1.22 times the sum of their covalent radii plus 0.1 Å, and hollows of different stacking aren't told apart.", "search": "The learned potential PET-MAD began 18 scans and 40 guesses with the bonds half made, and refined the lowest, which it also tried at 24 other places. Another learned potential climbed from 32 copies of the lowest tops. DFT tried 4 of the lowest paths, and a lower one may exist. Moves between sites and conformers are taken to be faster than the step. One calculator jumped between all these structures, which is the likely cause of any warning on its trajectory's energy.", "known_errors": ["Against 15 barriers of small molecules on Ru, Rh, Ir and NiAl, derived from measurements (three are those of functionals that match molecular beams, one of them RPBE), the mean absolute error was 0.41 eV (46% of the mean size) in rev-vdW-DF2, 0.50 (55%) in r²SCAN+rVV10, 0.35 (39%) in optB88-vdW and 0.16 (18%) in RPBE. On average rev-vdW-DF2 put the 7 from the gas 0.56 eV (77%) too low, the 5 splittings on the surface 0.29 eV (31%) too low and the 3 recombinations 0.28 eV (22%) too high. In rev-vdW-DF2, 29 differences between them of over 0.2 eV (0.87 on average) were 58% off, and 86% had the right sign. So rev-vdW-DF2 missed our pass mark (0.2 eV and 25%, with differences under 50% off and 85% right in sign). RPBE met it. Trends between faces are barely tested. No measured case had a halogen, a precursor or a large ligand, or was on Mo or a silicide.", "A random 162 steps were searched again on PET-MAD alone, about three times as hard and from another seed. In rev-vdW-DF2 its top was over 0.1 eV lower (about 14% of a typical barrier) in 24, and that much higher in 11. Only 10 of the lower ones were converged saddles that lead to the products, and those were at most 0.5 eV lower.", "As a test of the program alone, VASP made r²SCAN+rVV10 single points on the same structures for 1099 steps of smaller fragments without spin. Its barriers differed from our DFT code's by a mean 0.004 eV (0.6% of their mean size), and by at most 0.03."], "outcome": "The top is a saddle that was converged on DFT's forces, with a negative curvature along its mode. DFT relaxations from its two sides gave the structures before and after it. Those could stop at 0.05 eV/Å, so either may be a shelf and no true minimum.", "top_above_the_reactants_eV": {"rev-vdW-DF2": 1.47, "r²SCAN+rVV10": 1.62, "optB88-vdW": 1.43, "RPBE": 1.16, "range": "0.46 eV, 32% of their mean size (0.19 eV without RPBE)"}, "top_above_the_free_molecule_eV": {"rev-vdW-DF2": -1.52, "r²SCAN+rVV10": -1.69, "optB88-vdW": -1.58, "RPBE": -0.4, "range": "1.29 eV, 99% of their mean size (0.17 eV without RPBE)", "signs": "agree"}, "reaction_energy_eV": {"rev-vdW-DF2": -0.38, "r²SCAN+rVV10": -0.3, "optB88-vdW": -0.46, "RPBE": -0.64, "range": "0.34 eV, 76% of their mean size (0.16 eV without RPBE)", "signs": "agree"}, "rates": {"about": "By transition-state theory, at kT/h over the highest in free energy of the top and the two sides, with no tunnelling, diffusion or count of equivalent paths. Where two fragments meet, a constant is per site, and is to be multiplied by both coverages. The adsorbate's atoms vibrate harmonically on a rigid slab, with imaginary modes and those under 50 cm⁻¹ raised to that, which understates the entropy of what is loosely bound.", "°C": [200, 300, 400], "forward": {"rev-vdW-DF2_zero_point_change_to_the_top_eV": -0.14, "rev-vdW-DF2_prefactor_over_the_top_at_300_°C_per_s": "2.0e+13", "log10_rate_constant_per_s": {"rev-vdW-DF2": [-0.9, 1.6, 3.4], "r²SCAN+rVV10": [-2.6, 0.3, 2.3], "optB88-vdW": [-0.5, 2.0, 3.7], "RPBE": [2.3, 4.3, 5.7], "range": [4.9, 4.0, 3.4], "range_without_RPBE": [2.1, 1.7, 1.4]}}, "backward": {"rev-vdW-DF2_zero_point_change_to_the_top_eV": -0.04, "rev-vdW-DF2_prefactor_over_the_top_at_300_°C_per_s": "7.1e+12", "log10_rate_constant_per_s": {"rev-vdW-DF2": [-6.4, -3.0, -0.6], "r²SCAN+rVV10": [-7.2, -3.7, -1.2], "optB88-vdW": [-6.8, -3.3, -0.9], "RPBE": [-6.0, -2.7, -0.3], "range": [1.2, 1.0, 0.9], "range_without_RPBE": [0.8, 0.7, 0.6]}}, "from_the_gas": {"about": "Of an ideal gas that is trapped at every collision, and then either leaves or takes this step, on 15 sites a nm².", "collisions_per_site_and_s_at_10_Pa": [11000.0, 9700.0, 9000.0], "log10_chance_per_collision": {"rev-vdW-DF2": [0.0, 0.0, 0.0], "r²SCAN+rVV10": [0.0, 0.0, 0.0], "optB88-vdW": [0.0, 0.0, 0.0], "RPBE": [-0.3, -1.0, -1.5], "range": [0.3, 1.0, 1.5], "range_without_RPBE": [0.0, 0.0, 0.0]}}}, "in_rev-vdW-DF2": {"apart": {"CH3C(CH3)NH*": "C to 1 Ta; H to 1 Ta; C to 2 Ta; N to 2 Ta", "CH3C(CH3)N*": "C to 1 Ta; N to 3 Ta", "H*": "H to 2 Ta"}, "along_the_path": {"before": {"eV_against_the_top_on_the_structures_mesh": -0.97, "parting_N10–H11_Å": 1.03, "bonded": "C to 1 Ta; N to 2 Ta"}, "top": {"eV_against_the_top_on_the_structures_mesh": 0.0, "parting_N10–H11_Å": 1.4, "bonded": "C to 1 Ta; N to 2 Ta; H to 2 Ta"}, "after": {"eV_against_the_top_on_the_structures_mesh": -0.99, "parting_N10–H11_Å": 2.43, "bonded": "C to 1 Ta; N to 2 Ta; H to 2 Ta"}}, "at_the_top": {"bonds_to_the_slab_Å": {"C5–Ta(s)": [2.31], "N10–Ta(s)": [2.08, 2.26], "H11–Ta(s)": [1.98, 2.09]}, "own_bonds_Å": {"C1–C5": 1.51, "C5–C6": 1.52, "C5–N10": 1.42}, "bader_charge_e": -1.08, "bader_charges_e": {"C1": 0.03, "C5": 0.14, "C6": 0.02, "N10": -1.17}, "work_function_eV": {"clean": 4.28, "with_it": 4.24}, "d_band_centre_of_the_bonded_atoms_when_clean_eV": 0.94, "largest_move_of_a_slab_atom_Å": 0.22, "wavenumbers_cm-1": "1393i 89 124 149 191 219 243 258 347 406 489 533 775 921 956 978 1033 1138 1190 1221 1339 1356 1409 1413 1421 1432 1439 2893 2899 2970 2979 3015 3048", "structure_Å": "C1 0.00 0.00 2.29; H2 0.26 0.97 2.75; H3 -0.80 0.15 1.56; H4 -0.40 -0.65 3.09; C5 1.24 -0.63 1.69; C6 2.36 -0.79 2.70; H7 2.05 -1.48 3.51; H8 3.27 -1.22 2.25; H9 2.62 0.17 3.15; N10 1.05 -1.74 0.83; H11 2.37 -1.88 0.39; Ta(s) 2.00 -0.11 -0.42; Ta(s) -0.11 -2.57 -0.68; Ta(s) 3.38 -2.65 -1.27"}}, "notes": ["No barrier was sought between the gas and its adsorbed state."], "run_times": ["a search for a fragment's poses with the learned potential PET-MAD (107 atoms): 1,106 s on 16 vCPUs (Intel Xeon).", "a search for a step's saddles with the learned potential PET-MAD (107 atoms): 920 s on 16 vCPUs (Intel Xeon).", "rev-vdW-DF2 search for a saddle and its ends in our DFT code, with the learned potential PET-MAD choosing the steps, 2 runs (107 atoms): 633 to 1,390 s each on 16 vCPUs (AMD EPYC).", "rev-vdW-DF2 relaxation of a slab in our DFT code (96 atoms): 72 s on 16 vCPUs (AMD EPYC).", "rev-vdW-DF2 single point on a slab in our DFT code, with a search for lower electronic states, 3 runs (96 to 107 atoms): 88 to 829 s each on 16 vCPUs (AMD EPYC, Intel Xeon).", "r²SCAN+rVV10 single point on a slab in our DFT code, with a search for lower electronic states, 2 runs (96 to 107 atoms): 280 to 363 s each on 16 vCPUs (AMD EPYC).", "optB88-vdW single point on a slab in our DFT code, with a search for lower electronic states, 2 runs (96 to 107 atoms): 127 to 148 s each on 16 vCPUs (Intel Xeon).", "RPBE single point on a slab in our DFT code, with a search for lower electronic states, 2 runs (96 to 107 atoms): 103 to 331 s each on 16 vCPUs (Intel Xeon).", "searches for saddles and their ends with a learned potential, and not DFT (107 atoms): 19 s on one shared H100.", "rev-vdW-DF2 force constants of an adsorbate by finite differences in our DFT code, 2 runs (107 atoms): 1,470 to 2,441 s each on 16 vCPUs (AMD EPYC, Intel Xeon)."]}